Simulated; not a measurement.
{"series": "Ions by the loss of OEt from SiClₙ(OEt), in the gas", "what_changes": "the number of Cl ligands, n", "about": "These values are gathered from the members' own records, and the series may have further members that aren't given here. A pair of members is compared in the methods that have both. The methods disagree on it if two put it in opposite orders, each by more than any stated margin, and it's otherwise too close to tell if one is within that margin. Signs are counted likewise. A percentage is null where the mean size is within the margin. Agreement between methods doesn't show that they're right.", "quantities": [{"quantity": "the threshold at 0 K of dissociative attachment, with the electron on what is lost, in eV", "methods_and_checks": ["A threshold is the least energy that an electron has to bring for the parts at rest, with no barrier or resonance calculated, and a negative one means that the step gives out energy. Single points in PySCF, in a triple-zeta basis with diffuse functions (quadruple zeta for CCSD(T)), on ωB97X-D3(BJ) structures, with a shared spin–orbit shift and, unless the value is vertical, zero-point energy. A member may never have been made. Each ion has the lowest form that any start reached. Other isomers weren't searched for, and may lie lower. Thresholds of attachment aren't checked against measurements."], "members": [{"member": "e⁻ + Si(OEt) → Si + OEt⁻", "ωB97M-V": 2.98, "PBE0-D3(BJ)": 2.91, "r²SCAN-D4": 2.86, "B2GP-PLYP-D3(BJ)": 2.94, "CCSD(T)": 2.89}, {"member": "e⁻ + SiCl(OEt) → SiCl + OEt⁻", "ωB97M-V": 3.27, "PBE0-D3(BJ)": 3.09, "r²SCAN-D4": 3.04, "B2GP-PLYP-D3(BJ)": 3.2, "CCSD(T)": 3.19}, {"member": "e⁻ + SiCl2(OEt) → SiCl2 + OEt⁻", "ωB97M-V": 1.29, "PBE0-D3(BJ)": 1.53, "r²SCAN-D4": 1.61, "B2GP-PLYP-D3(BJ)": 1.5, "CCSD(T)": 1.41}], "agreement": {"margin": 0.05, "all methods": {"on_each_member's_sign": {"agree": 3, "disagree": 0}, "on_each_pair's_order": {"agree": 3, "disagree": 0}}, "PBE0-D3(BJ) against ωB97M-V": {"on_each_member's_sign": {"agree": 3, "disagree": 0}, "on_each_pair's_order": {"agree": 3, "disagree": 0}, "mean_difference": -0.00333, "mean_absolute_difference_as_percent_of_the_mean_size": 6.5, "mean_absolute_difference_in_changes_between_members_as_percent_of_their_mean_size": 21.2}, "r²SCAN-D4 against ωB97M-V": {"on_each_member's_sign": {"agree": 3, "disagree": 0}, "on_each_pair's_order": {"agree": 3, "disagree": 0}, "mean_difference": -0.01, "mean_absolute_difference_as_percent_of_the_mean_size": 8.9, "mean_absolute_difference_in_changes_between_members_as_percent_of_their_mean_size": 27.8}, "B2GP-PLYP-D3(BJ) against ωB97M-V": {"on_each_member's_sign": {"agree": 3, "disagree": 0}, "on_each_pair's_order": {"agree": 3, "disagree": 0}, "mean_difference": 0.0333, "mean_absolute_difference_as_percent_of_the_mean_size": 4.2, "mean_absolute_difference_in_changes_between_members_as_percent_of_their_mean_size": 14.1}, "CCSD(T) against ωB97M-V": {"on_each_member's_sign": {"agree": 3, "disagree": 0}, "on_each_pair's_order": {"agree": 3, "disagree": 0}, "mean_difference": -0.0167, "mean_absolute_difference_as_percent_of_the_mean_size": 3.8, "mean_absolute_difference_in_changes_between_members_as_percent_of_their_mean_size": 10.6}}}, {"quantity": "the threshold at 0 K of dissociative ionisation, in eV", "methods_and_checks": ["A threshold is the least energy that an electron has to bring for the parts at rest, with no barrier or resonance calculated, and a negative one means that the step gives out energy. Single points in PySCF, in a triple-zeta basis with diffuse functions (quadruple zeta for CCSD(T)), on ωB97X-D3(BJ) structures, with a shared spin–orbit shift and, unless the value is vertical, zero-point energy. A member may never have been made. Each ion has the lowest form that any start reached. Other isomers weren't searched for, and may lie lower. The check that follows covers only the members that are marked as within it. On 16 measured thresholds of dissociative ionisation (of halomethanes, three hydrides and three carbonyls), ωB97M-V is off by a mean of 0.25 eV (2.1%), which passes the limit of 3% that was set beforehand, as do its trends."], "members": [{"member": "e⁻ + Si(OEt) → Si⁺ + OEt + 2 e⁻", "note": "OEt keeps 1 imaginary mode, of up to 64i cm⁻¹, which pushing the atoms that way didn't remove.", "ωB97M-V": 12.42, "PBE0-D3(BJ)": 12.56, "r²SCAN-D4": 12.65, "B2GP-PLYP-D3(BJ)": 12.55, "CCSD(T)": 12.66}, {"member": "e⁻ + SiCl(OEt) → SiCl⁺ + OEt + 2 e⁻", "note": "OEt keeps 1 imaginary mode, of up to 64i cm⁻¹, which pushing the atoms that way didn't remove.", "ωB97M-V": 11.94, "PBE0-D3(BJ)": 11.99, "r²SCAN-D4": 12.02, "B2GP-PLYP-D3(BJ)": 12.08, "CCSD(T)": 12.15}, {"member": "e⁻ + SiCl2(OEt) → SiCl2⁺ + OEt + 2 e⁻", "note": "OEt keeps 1 imaginary mode, of up to 64i cm⁻¹, which pushing the atoms that way didn't remove.", "ωB97M-V": 12.46, "PBE0-D3(BJ)": 12.45, "r²SCAN-D4": 12.43, "B2GP-PLYP-D3(BJ)": 12.61, "CCSD(T)": 12.69}], "agreement": {"margin": 0.05, "all methods": {"on_each_member's_sign": {"agree": 3, "disagree": 0}, "on_each_pair's_order": {"agree": 2, "disagree": 1}}, "PBE0-D3(BJ) against ωB97M-V": {"on_each_member's_sign": {"agree": 3, "disagree": 0}, "on_each_pair's_order": {"agree": 2, "disagree": 0, "too_close_to_tell": 1}, "mean_difference": 0.06, "mean_absolute_difference_as_percent_of_the_mean_size": 0.5, "mean_absolute_difference_in_changes_between_members_as_percent_of_their_mean_size": 28.8}, "r²SCAN-D4 against ωB97M-V": {"on_each_member's_sign": {"agree": 3, "disagree": 0}, "on_each_pair's_order": {"agree": 2, "disagree": 0, "too_close_to_tell": 1}, "mean_difference": 0.0933, "mean_absolute_difference_as_percent_of_the_mean_size": 0.9, "mean_absolute_difference_in_changes_between_members_as_percent_of_their_mean_size": 50.0}, "B2GP-PLYP-D3(BJ) against ωB97M-V": {"on_each_member's_sign": {"agree": 3, "disagree": 0}, "on_each_pair's_order": {"agree": 2, "disagree": 0, "too_close_to_tell": 1}, "mean_difference": 0.14, "mean_absolute_difference_as_percent_of_the_mean_size": 1.1, "mean_absolute_difference_in_changes_between_members_as_percent_of_their_mean_size": 3.8}, "CCSD(T) against ωB97M-V": {"on_each_member's_sign": {"agree": 3, "disagree": 0}, "on_each_pair's_order": {"agree": 2, "disagree": 0, "too_close_to_tell": 1}, "mean_difference": 0.227, "mean_absolute_difference_as_percent_of_the_mean_size": 1.8, "mean_absolute_difference_in_changes_between_members_as_percent_of_their_mean_size": 5.8}}}, {"quantity": "the threshold at 0 K of dissociative attachment, with the electron on what remains, in eV", "methods_and_checks": ["A threshold is the least energy that an electron has to bring for the parts at rest, with no barrier or resonance calculated, and a negative one means that the step gives out energy. Single points in PySCF, in a triple-zeta basis with diffuse functions (quadruple zeta for CCSD(T)), on ωB97X-D3(BJ) structures, with a shared spin–orbit shift and, unless the value is vertical, zero-point energy. A member may never have been made. Each ion has the lowest form that any start reached. Other isomers weren't searched for, and may lie lower. Thresholds of attachment aren't checked against measurements."], "members": [{"member": "e⁻ + Si(OEt) → Si⁻ + OEt", "note": "OEt keeps 1 imaginary mode, of up to 64i cm⁻¹, which pushing the atoms that way didn't remove.", "ωB97M-V": 3.25, "PBE0-D3(BJ)": 2.92, "r²SCAN-D4": 2.83, "B2GP-PLYP-D3(BJ)": 3.3, "CCSD(T)": 3.14}, {"member": "e⁻ + SiCl(OEt) → SiCl⁻ + OEt", "note": "OEt keeps 1 imaginary mode, of up to 64i cm⁻¹, which pushing the atoms that way didn't remove.", "ωB97M-V": 3.7, "PBE0-D3(BJ)": 3.24, "r²SCAN-D4": 3.17, "B2GP-PLYP-D3(BJ)": 3.64, "CCSD(T)": 3.62}, {"member": "e⁻ + SiCl2(OEt) → SiCl2⁻ + OEt", "note": "OEt keeps 1 imaginary mode, of up to 64i cm⁻¹, which pushing the atoms that way didn't remove.", "ωB97M-V": 1.76, "PBE0-D3(BJ)": 1.69, "r²SCAN-D4": 1.76, "B2GP-PLYP-D3(BJ)": 1.94, "CCSD(T)": 1.9}], "agreement": {"margin": 0.05, "all methods": {"on_each_member's_sign": {"agree": 3, "disagree": 0}, "on_each_pair's_order": {"agree": 3, "disagree": 0}}, "PBE0-D3(BJ) against ωB97M-V": {"on_each_member's_sign": {"agree": 3, "disagree": 0}, "on_each_pair's_order": {"agree": 3, "disagree": 0}, "mean_difference": -0.287, "mean_absolute_difference_as_percent_of_the_mean_size": 9.9, "mean_absolute_difference_in_changes_between_members_as_percent_of_their_mean_size": 20.1}, "r²SCAN-D4 against ωB97M-V": {"on_each_member's_sign": {"agree": 3, "disagree": 0}, "on_each_pair's_order": {"agree": 3, "disagree": 0}, "mean_difference": -0.317, "mean_absolute_difference_as_percent_of_the_mean_size": 10.9, "mean_absolute_difference_in_changes_between_members_as_percent_of_their_mean_size": 27.3}, "B2GP-PLYP-D3(BJ) against ωB97M-V": {"on_each_member's_sign": {"agree": 3, "disagree": 0}, "on_each_pair's_order": {"agree": 3, "disagree": 0}, "mean_difference": 0.0567, "mean_absolute_difference_as_percent_of_the_mean_size": 3.3, "mean_absolute_difference_in_changes_between_members_as_percent_of_their_mean_size": 12.4}, "CCSD(T) against ωB97M-V": {"on_each_member's_sign": {"agree": 3, "disagree": 0}, "on_each_pair's_order": {"agree": 3, "disagree": 0}, "mean_difference": -0.0167, "mean_absolute_difference_as_percent_of_the_mean_size": 3.8, "mean_absolute_difference_in_changes_between_members_as_percent_of_their_mean_size": 12.9}}}]}